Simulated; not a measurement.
{"formula": "Si3N4", "crystal": "β-Si3N4", "space_group": "P6_3/m", "property": "how much a point defect lowers the lattice thermal conductivity", "of": {"defect": "Hf on Si's site", "site": "6h (0.1754, 0.406, 0.25)", "charge": -2, "unpaired_electrons": 0, "guest's_distance_from_that_site_in_r²SCAN_Å": 0.33, "masses_amu": {"Hf": 178.5, "Si": 28.1}, "1e20_per_cm3_as_percent_of_the_atoms": 0.1}, "series": ["Defects on Si's site in β-Si3N4, at a charge of −2, as scatterers of heat", "Hf on Si's site in β-Si3N4, at each charge, as a scatterer of heat", "Hf on Si's site in different crystals, at a charge of −2, as a scatterer of heat"], "method": {"programs": "VASP 6.6.1 for the forces, phono3py 4.13 for three-phonon scattering and the Boltzmann equation, FourPhonon 1.3 for four-phonon scattering, and our own scripts for the sum over the three lowest branches, isotope scattering (by Tamura's formula), relaxations, force constants and T-matrix", "steps": ["The defect's spin and starting structure were taken from a separate search of ours in VASP, among several structures. By that search's energies in r²SCAN, set against HSE06's band edges, this is its stable charge for Fermi levels from 5.13 to 5.59 eV above the valence-band top, in a gap of 5.77 eV.", "It was relaxed in r²SCAN in supercells of 84 and 210 sites, and from r²SCAN's structure in HSE06 and in PBEsol in 84, each at that method's own lattice constants, in a uniform background charge. Its distances and stretching constants are given for the large supercell in r²SCAN, and for the small one in the other two.", "In each of those, force constants were calculated for the guest and its first neighbours, and for any far-moved or spin-bearing atoms and their neighbours, by moves of ±0.02 Å, with symmetry used for equivalent atoms. In r²SCAN's small supercell that was done for the nearest 17 atoms, out to about the second neighbours, and every method takes the outer ones' part from there. HSE06 and PBEsol take the change from the small supercell to the large one from r²SCAN. Further out, to about 9 Å, the change in the force constants comes from the defect's strain and the pure crystal's third-order constants.", "Each phonon's rate of scattering is the T-matrix's, which holds to all orders for one defect in an endless crystal (after Mingo and others, 2010). It's averaged over the defect's orientations, multiplied by the concentration, and added to the phonon's other rates. A rate that is given for a frequency is a weighted mean over the phonons within about 12% of it, each scaled to it as the fourth power (or within about 20% and as the square, for the pure crystal's). So near a sharp resonance it can be far from the rate at that very frequency. Mass and bonds interfere, so their separate parts don't add up to the whole. A resonance here is a frequency at which one scattering channel's phase shift rises through an odd multiple of π/2, where that channel scatters as strongly as it can. It may be sharp or very broad, and is counted only if the shift goes on by at least 0.1π before it falls back. The shifts are found with the crystal's spectrum smoothed over about 0.2% of its highest frequency, so a resonance that needs a sharper feature of that spectrum, such as a flat band's edge, isn't counted. In 200 tests on coarser grids of frequencies and wavevectors, 96% gave the same result within 3%. In the others the lowest resonance moved by up to 60%, or was found on only one grid.", "The pure crystal was relaxed in each method, at 0 K and with no thermal expansion. HSE06's was relaxed in r²SCAN with the hybrid's change in the forces and stress added, as found in a supercell of 84 atoms.", "Its harmonic force constants come from moving each atom by ±0.02 Å, in r²SCAN in a supercell of 210 atoms. HSE06's and PBEsol's are those, plus the method's own difference from r²SCAN in 84 atoms. Each supercell has one k-point, away from Γ, and a cutoff of 420 eV. The dipoles' long-range part has VASP's Born charges in PBEsol, and the electronic permittivity in r²SCAN from our DFT code. It's multiplied by 1.01 in HSE06 and 0.93 in PBEsol, as fitted to their distant force constants.", "Its third- and fourth-order constants were fitted to the forces in small, randomly shaken supercells, in r²SCAN and in PBEsol. HSE06 has no fit of its own. It takes r²SCAN's, with the third order multiplied by 1.01, the ratio of the two methods' cubic forces in one shaken supercell.", "The conductivity is the lattice's alone, with three-phonon, four-phonon and natural isotope scattering, and is a mean over directions unless one is named. Relaxation times were summed over a mesh of 1,701 wavevectors, except in the three lowest branches, which our own script summed over 6,000 distinct ones that crowd towards Γ. There the three- and four-phonon rates are interpolated, with the three-phonon ones near Γ calculated on meshes two and four times as fine. For longer waves than were calculated, both are taken to fall as the square of the frequency. What the full solution of the Boltzmann equation adds to the relaxation times' result was taken from a mesh of 275 wavevectors, and the tunnelling between branches was added."], "known_error": "This method missed our pass mark against measurements at 300 K. For 11 impurities that give few free carriers, r²SCAN's added thermal resistivity is typically off by a factor of 1.6, either way, where the mark was 1.5. The worst three are off by 2.5 to 3, and the conductivity itself typically by 22%. Of 21 pairs of their samples that differ clearly, 15 are in the right order. A twelfth impurity gave no result. It's much worse for dopants that give free carriers. For five in Si, 3C-SiC and GaN, the measured added resistivity is typically four times r²SCAN's, and can be far more, probably because the carriers' own scattering is left out. So these values aren't those of a crystal with that many free carriers. The change in the force constants is cut off beyond the nearest atoms, in every method alike. Against r²SCAN's own forces for a frozen sound wave, on ten dopants, that put the bonds' part of the scattering off by about 10% in the middle of the acoustic band, and by a typical factor of 1.5 (2.7 at worst) at the lowest frequencies tested, either way. Against published calculations of 12 defects, r²SCAN's added resistivity is within 40% for nine. For three shallow dopants it's about two to four times smaller than theirs, which we haven't explained."}, "results": {"r²SCAN": {"mean_conductivity_at_300_K_without_free_carriers_W_per_m_K": {"pure": 208, "1e17 per cm³": 206, "1e18 per cm³": 191, "1e19 per cm³": 130, "1e20 per cm³": 53.2, "1e21 per cm³": 18.7}, "defects_per_cm3_that_lower_it_by": {"a tenth": 1.3e+18, "half": 2e+19}, "with_1e20_defects_per_cm3": {"fall_at_300_K_percent": 74, "added_thermal_resistivity_at_300_K_m_K_per_kW": 14, "conductivity_at_300_K_with_part_of_the_scattering_W_per_m_K": {"the change of mass alone": 73.6, "the change of the bonds alone": 80.6}, "other_conductivities_W_per_m_K": {"across c, at 300 K": {"pure": 143, "with_defects": 42.2}, "along c, at 300 K": {"pure": 337, "with_defects": 75.4}, "at 200 K": {"pure": 395, "with_defects": 72.8}, "at 400 K": {"pure": 137, "with_defects": 43.9}, "at 600 K": {"pure": 80.8, "with_defects": 33.7}, "with boundaries that limit free paths to 20 nm, at 300 K": {"pure": 25.1, "with_defects": 14.3}, "with boundaries that limit free paths to 100 nm, at 300 K": {"pure": 66.8, "with_defects": 22.1}, "with boundaries that limit free paths to 1000 nm, at 300 K": {"pure": 143, "with_defects": 30.1}}, "below_which_half_of_the_heat_is_carried_by_relaxation_times_at_300_K": {"frequency_THz": {"pure": 5.0}, "free_path_nm": {"pure": 260}}, "mean_scattering_rates_of_phonons_at_300_K_per_ns": {"2 THz": {"by_the_defects": 12, "by_their_mass_alone": 6.0, "by_their_bonds_alone": 1.7, "in_the_pure_crystal": 5.8}, "3 THz": {"by_the_defects": 370, "by_their_mass_alone": 79, "by_their_bonds_alone": 38, "in_the_pure_crystal": 13}, "4 THz": {"by_the_defects": 390, "by_their_mass_alone": 350, "by_their_bonds_alone": 62, "in_the_pure_crystal": 17}, "6 THz": {"by_the_defects": 260, "by_their_mass_alone": 150, "by_their_bonds_alone": 250, "in_the_pure_crystal": 37}, "8 THz": {"by_the_defects": 220, "by_their_mass_alone": 84, "by_their_bonds_alone": 200, "in_the_pure_crystal": 52}, "12 THz": {"by_the_defects": 200, "by_their_mass_alone": 71, "by_their_bonds_alone": 180, "in_the_pure_crystal": 86}}}, "lowest_resonance": {"frequency_THz": 3.1}, "the_guest's_neighbours": [{"to": "2 N", "distance_Å": 2.0, "stretching_constant_eV_per_Å2": 17.0}, {"to": "1 N", "distance_Å": 2.04, "stretching_constant_eV_per_Å2": 16.2}, {"to": "1 N", "distance_Å": 2.1, "stretching_constant_eV_per_Å2": 10.6}], "Si's_neighbours_in_the_pure_crystal": [{"to": "4 N", "distance_Å": 1.73, "stretching_constant_eV_per_Å2": 15.8}], "principal_stiffnesses_against_moving_that_atom_alone_eV_per_Å2": {"Hf": [20.5, 38.9, 39.5], "Si in the pure crystal": [33.6, 36.5, 38.8]}}, "HSE06": {"mean_conductivity_at_300_K_without_free_carriers_W_per_m_K": {"pure": 207, "1e17 per cm³": 205, "1e18 per cm³": 191, "1e19 per cm³": 130, "1e20 per cm³": 53.3, "1e21 per cm³": 18.7}, "defects_per_cm3_that_lower_it_by": {"a tenth": 1.3e+18, "half": 2e+19}, "with_1e20_defects_per_cm3": {"fall_at_300_K_percent": 74, "added_thermal_resistivity_at_300_K_m_K_per_kW": 14, "conductivity_at_300_K_with_part_of_the_scattering_W_per_m_K": {"the change of mass alone": 73.8, "the change of the bonds alone": 81.3}, "other_conductivities_W_per_m_K": {"across c, at 300 K": {"pure": 143, "with_defects": 42.4}, "along c, at 300 K": {"pure": 336, "with_defects": 75.3}, "at 200 K": {"pure": 391, "with_defects": 72.5}, "at 400 K": {"pure": 137, "with_defects": 44.1}, "at 600 K": {"pure": 81.0, "with_defects": 33.9}, "with boundaries that limit free paths to 20 nm, at 300 K": {"pure": 25.3, "with_defects": 14.4}, "with boundaries that limit free paths to 100 nm, at 300 K": {"pure": 67.2, "with_defects": 22.3}, "with boundaries that limit free paths to 1000 nm, at 300 K": {"pure": 143, "with_defects": 30.4}}, "below_which_half_of_the_heat_is_carried_by_relaxation_times_at_300_K": {"frequency_THz": {"pure": 5.0}, "free_path_nm": {"pure": 260}}, "mean_scattering_rates_of_phonons_at_300_K_per_ns": {"2 THz": {"by_the_defects": 11, "by_their_mass_alone": 5.9, "by_their_bonds_alone": 1.6, "in_the_pure_crystal": 6.0}, "3 THz": {"by_the_defects": 370, "by_their_mass_alone": 79, "by_their_bonds_alone": 34, "in_the_pure_crystal": 13}, "4 THz": {"by_the_defects": 380, "by_their_mass_alone": 350, "by_their_bonds_alone": 57, "in_the_pure_crystal": 17}, "6 THz": {"by_the_defects": 260, "by_their_mass_alone": 150, "by_their_bonds_alone": 250, "in_the_pure_crystal": 37}, "8 THz": {"by_the_defects": 220, "by_their_mass_alone": 84, "by_their_bonds_alone": 200, "in_the_pure_crystal": 53}, "12 THz": {"by_the_defects": 210, "by_their_mass_alone": 71, "by_their_bonds_alone": 180, "in_the_pure_crystal": 86}}}, "lowest_resonance": {"frequency_THz": 3.1}, "the_guest's_neighbours": [{"to": "2 N", "distance_Å": 1.99, "stretching_constant_eV_per_Å2": 17.1}, {"to": "1 N", "distance_Å": 2.03, "stretching_constant_eV_per_Å2": 16.6}, {"to": "1 N", "distance_Å": 2.09, "stretching_constant_eV_per_Å2": 11.0}], "Si's_neighbours_in_the_pure_crystal": [{"to": "4 N", "distance_Å": 1.73, "stretching_constant_eV_per_Å2": 16.1}], "principal_stiffnesses_against_moving_that_atom_alone_eV_per_Å2": {"Hf": [20.3, 39.3, 39.9], "Si in the pure crystal": [33.9, 37.0, 39.3]}}, "PBEsol": {"mean_conductivity_at_300_K_without_free_carriers_W_per_m_K": {"pure": 165, "1e17 per cm³": 163, "1e18 per cm³": 153, "1e19 per cm³": 108, "1e20 per cm³": 45.3, "1e21 per cm³": 15.8}, "defects_per_cm3_that_lower_it_by": {"a tenth": 1.5e+18, "half": 2.4e+19}, "with_1e20_defects_per_cm3": {"fall_at_300_K_percent": 73, "added_thermal_resistivity_at_300_K_m_K_per_kW": 16, "conductivity_at_300_K_with_part_of_the_scattering_W_per_m_K": {"the change of mass alone": 62.9, "the change of the bonds alone": 65.2}, "other_conductivities_W_per_m_K": {"across c, at 300 K": {"pure": 113, "with_defects": 35.6}, "along c, at 300 K": {"pure": 267, "with_defects": 64.6}, "at 200 K": {"pure": 306, "with_defects": 60.0}, "at 400 K": {"pure": 110, "with_defects": 37.6}, "at 600 K": {"pure": 65.5, "with_defects": 28.9}, "with boundaries that limit free paths to 20 nm, at 300 K": {"pure": 23.3, "with_defects": 13.5}, "with boundaries that limit free paths to 100 nm, at 300 K": {"pure": 59.0, "with_defects": 20.6}, "with boundaries that limit free paths to 1000 nm, at 300 K": {"pure": 118, "with_defects": 27.7}}, "below_which_half_of_the_heat_is_carried_by_relaxation_times_at_300_K": {"frequency_THz": {"pure": 4.9}, "free_path_nm": {"pure": 210}}, "mean_scattering_rates_of_phonons_at_300_K_per_ns": {"2 THz": {"by_the_defects": 17, "by_their_mass_alone": 7.8, "by_their_bonds_alone": 2.9, "in_the_pure_crystal": 7.8}, "3 THz": {"by_the_defects": 420, "by_their_mass_alone": 94, "by_their_bonds_alone": 48, "in_the_pure_crystal": 17}, "4 THz": {"by_the_defects": 410, "by_their_mass_alone": 390, "by_their_bonds_alone": 110, "in_the_pure_crystal": 21}, "6 THz": {"by_the_defects": 250, "by_their_mass_alone": 130, "by_their_bonds_alone": 210, "in_the_pure_crystal": 45}, "8 THz": {"by_the_defects": 220, "by_their_mass_alone": 79, "by_their_bonds_alone": 200, "in_the_pure_crystal": 66}, "12 THz": {"by_the_defects": 190, "by_their_mass_alone": 66, "by_their_bonds_alone": 160, "in_the_pure_crystal": 110}}}, "lowest_resonance": {"frequency_THz": 2.9}, "the_guest's_neighbours": [{"to": "2 N", "distance_Å": 2.0, "stretching_constant_eV_per_Å2": 16.6}, {"to": "1 N", "distance_Å": 2.03, "stretching_constant_eV_per_Å2": 16.3}, {"to": "1 N", "distance_Å": 2.09, "stretching_constant_eV_per_Å2": 10.7}], "Si's_neighbours_in_the_pure_crystal": [{"to": "4 N", "distance_Å": 1.74, "stretching_constant_eV_per_Å2": 15.6}], "principal_stiffnesses_against_moving_that_atom_alone_eV_per_Å2": {"Hf": [19.1, 37.2, 37.7], "Si in the pure crystal": [31.8, 35.1, 37.2]}}}, "agreement": "At 300 K, 1e20 of these defects per cm³ lower the mean conductivity by 74% in r²SCAN, 74% in HSE06 and 73% in PBEsol. So the methods agree closely on the added resistivity, whose largest value is 1.15 times the smallest. Beside that of the Si that it replaces, the guest's mean stiffness is 9% lower in r²SCAN, 10% lower in HSE06 and 10% lower in PBEsol. In every method the changes of mass and of the bonds scatter about equally. The lowest resonance is at 3.1 THz in r²SCAN, 3.1 THz in HSE06 and 2.9 THz in PBEsol.", "structure": {"host": {"cell_in_Å": {"r²SCAN": {"a": 7.605, "c": 2.906}, "HSE06": {"a": 7.598, "c": 2.902}, "PBEsol": {"a": 7.626, "c": 2.911}}, "sites_in_r²SCAN": [["Si", "6h", 0.1754, 0.406, 0.25], ["N", "2c", 0.3333, 0.6667, 0.25], ["N", "6h", 0.3303, 0.299, 0.25]], "starting_structure": "a measured one from the Crystallography Open Database"}, "the_guest's_place_in_r²SCAN_as_fractions_of_the_cell": [0.135, 0.41, 0.25], "nearby_atoms_in_r²SCAN_in_Å_from_the_guest_with_x_along_a_and_y_in_the_plane_of_a_and_b": [["Hf", 0.0, 0.0, 0.0], ["N", -0.54, -0.62, 1.82], ["N", -0.54, -0.62, -1.82], ["N", 0.55, 1.96, 0.0], ["N", 1.94, -0.79, 0.0], ["Si", -1.88, -1.47, 1.25], ["Si", -1.88, -1.47, -1.25], ["N", -2.18, 1.66, 0.0], ["Si", -0.86, 2.83, 0.0], ["Si", 0.36, -0.04, -3.05], ["Si", 0.36, -0.04, 3.05], ["Si", 2.15, 2.44, 0.0], ["Si", 2.73, -1.18, 1.45], ["Si", 2.73, -1.18, -1.45], ["N", -2.02, -2.69, 0.0]]}, "notes": {"on all the methods": ["These values are for this defect alone, spread at random, with no clusters or precipitates. The higher concentrations may be far more than the crystal can dissolve.", "A charged defect comes with free carriers or with other defects that balance its charge, and their own scattering is left out, as is any heat that carriers conduct. For a shallow dopant, the free carriers can scatter more than the dopant does.", "The charge's pull on the ions is included only within the supercell. In 16 tests in r²SCAN, carrying it on to 11 Å by Coulomb's law typically raised the added resistivity by about 10% (from −4 to +21%), so it's probably a little low here, unless other charges screen that pull. The rates at the lowest frequencies typically rose by half, and at most nearly threefold, while some others fell. In 56 more tests it moved the lowest resonance by over 10% in about a tenth, and at most by a factor of two.", "In r²SCAN the defect has less symmetry in the small supercell than in the large one. So where HSE06 and PBEsol split neighbours or stiffnesses that are alike in r²SCAN, that's probably their small supercell's doing.", "Spin–orbit coupling is left out.", "In r²SCAN, the added resistivity at 1e20 per cm³ changes by 1.7% without the finest mesh of wavevectors, by relaxation times, and by 1.1% if the second neighbours' own force constants come from the strain alone.", "Our conductivity of pure β-Si3N4 is about twice the measured one in r²SCAN and HSE06, and 1.5 times in PBEsol. Li and others (1999) found 69 W/(m K) across c and 180 along it, in single grains of a ceramic, and Tatsumi, Togo and Tanaka (arXiv:1612.08480), who quote that, calculated nearly the same. We haven't explained the gap, though fresh force constants in PBEsol gave our own value again within 5%. So our conductivities, and the shares by which defects lower them, may be much too high.", "The pure crystal's own force constants and scattering rates were calculated once beforehand, in 600 core-hours, which the runs below leave out.", "VASP prints its BRMIX warning once in a charged cell's first, rough run, since that starts from neutral atoms' density. That one is harmless."]}, "run_times": ["r²SCAN relaxation in VASP (84 atoms): 470 s on 16 vCPUs (AMD EPYC).", "r²SCAN force constants in VASP, 3 runs (84 atoms): 1,044 to 2,220 s each on 16 vCPUs (AMD EPYC).", "the change in the force constants, and the supercell's stability, 4 runs: 2 to 3 s each on 4 vCPUs (AMD EPYC, Intel Xeon).", "r²SCAN relaxation in VASP (210 atoms): 1,386 s on 32 vCPUs (Intel Xeon).", "r²SCAN force constants in VASP, 6 runs (210 atoms): 1,053 to 2,271 s each on 32 vCPUs (AMD EPYC).", "the T-matrix, and the Boltzmann equation in phono3py, 3 runs: 165 to 198 s each on 16 vCPUs (AMD EPYC, Intel Xeon).", "the scattering's phase shifts, for any resonances, 3 runs: 71 to 87 s each on 16 vCPUs (Intel Xeon).", "HSE06 relaxation in VASP (84 atoms): 665 s on 16 vCPUs (AMD EPYC).", "HSE06 force constants in VASP, 5 runs (84 atoms): 1,102 to 2,227 s each on 16 vCPUs (AMD EPYC, Intel Xeon).", "PBEsol relaxation in VASP (84 atoms): 193 s on 16 vCPUs (AMD EPYC).", "PBEsol force constants in VASP (84 atoms): 1,080 s on 16 vCPUs (Intel Xeon)."]}